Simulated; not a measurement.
{"formula": "Ba2MnTeO6", "space_group": "Fm-3m", "property": "relaxed structure and formation energy", "method": {"name": "r²SCAN+U (U = 1.7 eV on Mn)", "program": "dft", "known_error": "On oxides and halides with a U in our tests, it missed measured formation enthalpies by 0.03 eV per atom and volumes by 1% on average. Its competing phases and elements may have used any of our builds. Put on one zero, their energies agreed within 0.13 meV per atom in nine of ten, but about one magnetic run in fifty ended in another state."}, "notes": ["A learned potential took the relaxation's first steps, and DFT finished it. No distortion of lower symmetry was looked for, except any that an order of spins or orbitals brings, so the crystal may be unstable against one.", "The values with spin–orbit coupling rest on a further run, with no atom moved and the spins started along c. All the others leave it out.", "The hull is built from a list of measured and predicted phases of these elements, in the same method. Most of those were relaxed by a learned potential and then loosely by DFT, which in a few left the potential's cell as it was.", "The energies of the metals with a U, and of O₂, F₂ and Cl₂, each have a shift that is fitted to measured formation enthalpies.", "The formation energy is relative to bcc Ba, Mn's fitted energy, trigonal Te and O₂'s fitted energy.", "Our list of phases has no other structure of this formula, so none was compared.", "Its gap is called direct or indirect in the zone of the magnetic cell, which is twice as large as the crystal's primitive cell and folds its bands.", "In our tests on oxides of divalent Mn or Ni, the gap in r²SCAN with a U was mostly too narrow, by up to 1.8 eV.", "r²SCAN+U can choose the wrong magnetic order, or give one to a crystal that really has none."], "values": {"formation_energy_eV_per_atom": -2.414, "energy_above_hull_meV_per_atom": 0, "band_gap_eV": 1.56, "gap_is_direct": true, "least_direct_gap_eV": 1.56, "density_g_per_cm3": 6.59, "volume_Å3_per_atom": 13.95, "magnetic_order": "antiferromagnetic", "kind_of_order_is_decided_in_this_method": true, "net_moment_μB_per_formula_unit": 0.0, "formation_energy_with_spin_orbit_eV_per_atom": -2.407, "band_gap_with_spin_orbit_eV": 1.57, "dimensions_of_bonding": 3, "is_polar": false, "nearest_neighbours_Å": {"Te–O": 1.94, "Mn–O": 2.17, "Ba–O": 2.91}, "neighbours": {"Ba": "12 O at 2.91 Å [BaO₁₂ cuboctahedron]", "Mn": "6 O at 2.17 Å [MnO₆ octahedron]", "Te": "6 O at 1.94 Å [TeO₆ octahedron]", "O": "1 Te at 1.94 Å, 1 Mn at 2.17 Å (Te–O–Mn 180°) and 4 Ba at 2.91 Å"}, "shortest_distances_of_other_pairs_Å": {"Ba–Mn": 3.56}, "lowest_mixture_of_other_formulas": [{"formula": "BaMnO3", "space_group": "P6_3mc", "share_of_atoms": 0.5, "formation_energy_eV_per_atom": -2.539, "structure_is_from": "the Materials Project"}, {"formula": "BaTeO3", "space_group": "P2_1/m", "share_of_atoms": 0.5, "formation_energy_eV_per_atom": -2.186, "structure_is_from": "the Materials Project"}], "energy_above_that_mixture_meV_per_atom": -52}, "measured": ["Measured at 100 K: a = 8.211 Å (Mustonen et al., Chemistry of Materials, 2020; COD 4003662). The relaxed volume is 0.8% larger. In the measured cell, the relaxed fractional coordinates put every atom within 0.01 Å of its measured place.", "The measured magnetic order is antiferromagnetic, in a type I pattern, by neutron scattering, at low temperature (quoted by Pughe et al., Inorganic Chemistry, 2022).", "The measured Néel temperature is 20 K (quoted by Coomer et al., APL Materials, 2023).", "The measured Weiss temperature is −168 K, from the magnetic susceptibility, on a powder (Li et al., arXiv:2006.03356, 2020).", "A real order can be non-collinear, or repeat over a longer distance than any of the few arrangements that are calculated.", "Measured: volume 13.82 Å³/atom (2 K, diffraction).", "Measured: volume 13.91 Å³/atom (diffraction)."], "structure": {"cell": {"a": 8.233}, "sites": [["Ba", "8c", 0.25, 0.25, 0.25], ["Mn", "4a", 0, 0, 0], ["Te", "4b", 0.5, 0.5, 0.5], ["O", "24e", 0.264, 0, 0]], "relaxed_in": "r²SCAN+U (U = 1.7 eV on Mn)", "before_relaxation": {"source": "a measured one from the Crystallography Open Database", "space_group": "Fm-3m", "cell": {"a": 8.211}, "sites": [["Ba", "8c", 0.25, 0.25, 0.25], ["Mn", "4a", 0, 0, 0], ["Te", "4b", 0.5, 0.5, 0.5], ["O", "24e", 0.2647, 0, 0]]}}, "notes_on_the_results": {"notes": ["Through its 12 O, Ba shares faces with 6 Ba, 4 Mn and 4 Te, and corners with 12 Ba. Through its 6 O, Mn shares faces with 8 Ba, and corners with 6 Te. Through its 6 O, Te shares faces with 8 Ba, and corners with 6 Mn.", "The relaxed crystal is itself among the listed phases, one from the Materials Project, and the Materials Project or the COD lists a sample in its space group.", "Occupations of the d shells' natural orbitals, out of 1 for each spin, with U = 1.7 eV on Mn: Mn, majority 1.00 × 3, 0.97 × 2 and minority 0.09, 0.08, 0.04 × 3."]}, "run_times": {"relaxation_and_ground_state": ["r²SCAN+U single point, 6 runs (spin-polarised): from 7 s (10 atoms, 4×4×4 k-mesh) to 11 s (20 atoms, 32 k-points, light settings) on 4 vCPUs (AMD EPYC), summing to 57 s.", "r²SCAN+U single point (20 atoms, 150 k-points, spin-polarised): 10 s on 16 vCPUs (AMD EPYC).", "r²SCAN+U relaxation (10 atoms, 4×4×4 k-mesh, spin-polarised, 5 steps): 7 s on 4 vCPUs (AMD EPYC).", "r²SCAN+U relaxation (20 atoms, 36 k-points, spin-polarised, 5 steps): 8 s on 16 vCPUs (AMD EPYC).", "r²SCAN+U single point with band energies, 2 runs (20 atoms, 150 k-points, spin-polarised): 12 s (bands at 20 k-points) and 16 s (bands at 65 k-points) on 16 vCPUs (AMD EPYC).", "r²SCAN+U single point with band energies (20 atoms, 36 k-points, bands at 12 k-points, spin-polarised): 18 s on 4 vCPUs (AMD EPYC).", "r²SCAN+U+SOC single point with band energies (20 atoms, 36 k-points, bands at 12 k-points): 59 s on 16 vCPUs (AMD EPYC).", "Together these used 33 vCPU-minutes."]}}